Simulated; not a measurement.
{"formula": "ScZn3", "space_group": "P6_3/mmc", "property": "orbital make-up of the electronic states", "method": {"name": "r²SCAN, with Löwdin's projections of the states", "program": "our DFT code", "known_error": "In our tests on 61 crystals, our DFT code and VASP agreed within 0.05 eV on a centre and 1 point on a share nine times in ten, but another choice of orbitals often changes a share by 10 to 60% of itself, and typically moves a centre by 0.1 eV, or by 0.3 for an early metal's d and 0.7 for a metal's p."}, "notes": ["Our DFT code projects the states on free atoms' orbitals, made orthogonal by Löwdin's method, and our own script averages over energy, so counts and shares are approximate.", "A shell's centre is the mean energy of the middle 80% of its filled states, over all its element's atoms, and its marks are the means around their 10% and 90% points. Its count includes its share of the bonds, so a formally empty shell has one too.", "In our tests against measurement (in arXiv:1505.05245 and arXiv:2007.11150), r²SCAN put the d states of Zn and Cd 1.6 to 3.2 eV too high.", "Energies are from the Fermi level, and states are counted down to −17 eV. A shell may have gaps between its marks, so its centre is a mean and needn't be a level. Weight in a distant band can pull a mark far out, and the centre too.", "Densities of states are of both spins, and are converged to about 5%, except beside narrow peaks and in dips. Those at the Fermi level are averaged over about 0.1 eV, so beside a steep edge they take in its tail.", "The rest of the states lies in shells that aren't named, such as most elements' outer s, or in no orbital, as between the atoms. Most metals' empty p shells aren't projected on, so their neighbours' counts and shares take in part of that weight.", "The d shell of Sc is wide enough to take in part of the neighbours' states, so its weight in the filled states and at the Fermi level can be too high."], "caution": "The crystal's structure or ground state is in some doubt; see the notes after the results.", "values": {"filled_shells": {"Sc 3d": {"electrons_per_atom": 2.5, "centre_eV": -1.64, "lower_mark_eV": -5.4, "upper_mark_eV": -0.2}, "Zn 3d": {"electrons_per_atom": 10.0, "centre_eV": -7.48, "lower_mark_eV": -8.0, "upper_mark_eV": -7.0}}, "states_at_the_fermi_level_per_eV_per_atom": 0.41, "mean_states_per_eV_per_atom_in_ranges_from_the_fermi_level": {"−1.5 to 0 eV": 0.46, "−0.3 to 0 eV": 0.5, "0 to 0.3 eV": 0.43, "0 to 1.5 eV": 0.4}, "shares_at_the_fermi_level_percent": {"Sc 3d": 63, "Zn 3d": 2, "the rest": 35}, "states_at_the_fermi_level_per_eV_per_atom_of_its_element": {"Sc 3d": 1.04, "Zn 3d": 0.011}}, "structure": {"cell": {"a": 5.86, "c": 4.323}, "sites": [["Sc", "2c", "1/3", "2/3", 0.25], ["Zn", "6h", 0.8428, 0.6856, 0.25]], "relaxed_in": "r²SCAN", "starting_structure": "a calculated one from the Materials Project"}, "ground_state": {"method": "r²SCAN", "program": "our DFT code", "energy_above_hull_meV_per_atom": 30, "magnetic_order": "none"}, "notes_on_the_results": {"notes": ["Within 1.5 eV of the Fermi level the density of states, per eV and atom and averaged over about 0.1 eV, is highest (0.69) at the upper end of that range. Within 1.5 eV of the Fermi level it is lowest (0.28) at +1.20 eV.", "The remaining notes are on the crystal's structure and ground state.", "The crystal lies 30 meV per atom above another structure of this formula, one built by analogy with a form of LuZn₃, in space group Pnma."]}, "run_times": {"this_property": ["Our DFT code, r²SCAN single point with density of states (8 atoms, 392 k-points, 2,535-point k-mesh for the density of states): 41 s on 4 vCPUs (Intel Xeon)."]}}